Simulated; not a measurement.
{"formula": "KH2PO4", "space_group": "P2_1", "property": "relaxed structure and formation energy", "method": {"name": "r²SCAN", "program": "dft", "known_error": "On oxides and halides in our tests, it missed measured formation enthalpies by 0.07 eV per atom and volumes by 1% on average. Its competing phases and elements may have used any of our builds. Put on one zero, their energies agreed within 0.13 meV per atom in nine of ten, but about one magnetic run in fifty ended in another state."}, "notes": ["The hull is built from a list of measured and predicted phases of these elements, in the same method. Most of those were relaxed by a learned potential and then loosely by DFT, which in a few left the potential's cell as it was.", "The formation energy leaves out zero-point energy, which matters with so much hydrogen.", "A label such as K1 counts that element's sites, in the structure's order.", "The formation energy is relative to bcc K, H₂ molecules, black P (measured enthalpies usually start from red P or else from white P, which lies higher) and O₂ molecules.", "The gap in r²SCAN is typically 20 to 30% too narrow, by our tests."], "values": {"formation_energy_eV_per_atom": -1.96, "energy_above_hull_meV_per_atom": 0, "cohesive_energy_eV_per_atom": 4.49, "band_gap_eV": 6.14, "gap_is_direct": true, "least_direct_gap_eV": 6.14, "density_g_per_cm3": 2.33, "volume_Å3_per_atom": 12.13, "magnetic_order": "none", "dimensions_of_bonding": 3, "is_polar": true, "nearest_neighbours_Å": {"H–O": 1.0, "P–O": 1.49, "K–O": 2.68}, "neighbours": {"K1": "10 O at 2.74 to 3.40 Å [2 more O at 3.93 to 4.03 Å]", "K2 and K3": "9 O at 2.69 to 3.41 Å [more O from 3.59 Å]", "K4": "9 O at 2.68 to 3.33 Å [2 more O at 3.76 to 3.79 Å]", "H1": "2 O at 1.05 and 1.41 Å (173° apart)", "H2, H3, H4, H5, H6 and H7": "1 O at 1.00 to 1.03 Å, facing 1 O at 1.53 to 1.59 Å (O–H···O 170 to 178°)", "H8": "1 O at 1.02 Å, facing 1 O at 1.49 Å (O–H···O 173°)", "P1, P2, P3 and P4": "4 O at 1.49 to 1.59 Å", "O1, O3, O5, O9 and O10": "1 H at 1.01 to 1.05 Å, 1 P at 1.57 to 1.59 Å and 2 K at 2.78 to 3.05 Å", "O2": "1 H at 1.41 Å, 1 P at 1.52 Å and 3 K (1 at 2.85, 1 at 3.14 and 1 at 3.40 Å)", "O4 and O16": "1 P at 1.53 Å and 2 K at 2.84 to 3.36 Å", "O6 and O12": "1 P at 1.51 Å and 2 K at 2.74 to 2.89 Å", "O7": "1 H at 1.00 Å, 1 P at 1.59 Å and 3 K (1 at 2.85, 1 at 3.20 and 1 at 3.24 Å)", "O8 and O11": "1 P at 1.49 Å and 3 K at 2.69 to 2.84 Å", "O13": "1 H at 1.01 Å, 1 P at 1.58 Å and 2 K at 2.97 and 3.41 Å", "O14": "1 H at 1.49 Å (bonded to another atom), 1 P at 1.51 Å and 2 K at 2.68 and 2.75 Å", "O15": "1 H at 1.02 Å, 1 P at 1.58 Å and 3 K (1 at 2.98, 1 at 3.26 and 1 at 3.33 Å)"}, "shortest_distances_of_other_pairs_Å": {"K–P": 3.44, "K–K": 3.99}, "lowest_mixture_of_other_formulas": [{"formula": "K4(H2P2O7)2·H2O", "space_group": "C2/c", "share_of_atoms": 0.906, "formation_energy_eV_per_atom": -2.033, "structure_is_from": "the Materials Project"}, {"formula": "H2O", "space_group": "Cmc2_1", "share_of_atoms": 0.094, "formation_energy_eV_per_atom": -1.045, "structure_is_from": "the Materials Project"}], "energy_above_that_mixture_meV_per_atom": -20}, "measured": ["Measured at an unlisted temperature: a = 7.167 Å, b = 14.712 Å, c = 7.469 Å and β = 92.32° (Zeitschrift für Kristallographie - New Crystal Structures 216, 193, 2001; COD 8100989). That crystal had deuterium in place of hydrogen. The relaxed volume is 1.3% smaller. In the measured cell, the relaxed fractional coordinates put every atom but H within 0.08 Å of its measured place, and every H within 0.30 Å. A measured place of H is often rough, above all where it was found with X-rays, which hardly see H and put it too near the atom that it is bonded to.", "Measured on KH2PO4 (tetragonal paraelectric, I-42d): band gap 7.6 eV.", "Measured on KH2PO4 (I-42d): band gap 7.0 eV (298 K).", "Measured on KH2PO4 (I-42d): band gap 6.95 eV (298 K).", "Measured on KH2PO4 (I-42d): density 2.338 g/cm³ (298 K).", "Measured on KH2PO4 (phase not stated): density 2338 kg/m³ (single crystal, tetragonal -42m).", "Measured on KH2PO4 (tetragonal, I-42d): formation enthalpy -1568 kJ/mol (298 K).", "Measured on KH2PO4 (I-42d): formation enthalpy -1568.3 kJ/mol (298 K).", "Measured on KH2PO4 (I-42d): formation enthalpy -1570.7 kJ/mol (298 K).", "Measured: volume 12.29 Å³/atom (293 K, diffraction)."], "structure": {"cell": {"a": 7.102, "b": 14.664, "c": 7.46, "beta": 92.23}, "sites": [["K", "2a", 0.0731, 0, 0.3589], ["K", "2a", 0.2028, 0.4692, 0.1242], ["K", "2a", 0.3408, 0.2729, 0.7829], ["K", "2a", 0.3715, 0.7629, 0.729], ["H", "2a", 0.0244, 0.8125, 0.4563], ["H", "2a", 0.0248, 0.6704, 0.9377], ["H", "2a", 0.071, 0.0968, 0.7656], ["H", "2a", 0.2362, 0.862, 0.0639], ["H", "2a", 0.3, 0.6091, 0.4382], ["H", "2a", 0.3282, 0.1555, 0.3939], ["H", "2a", 0.4227, 0.0887, 0.0855], ["H", "2a", 0.4445, 0.9414, 0.5824], ["P", "2a", 0.1248, 0.2511, 0.2728], ["P", "2a", 0.177, 0.7413, 0.2366], ["P", "2a", 0.2908, 0.0049, 0.8732], ["P", "2a", 0.4109, 0.5078, 0.6388], ["O", "2a", 0.0084, 0.6712, 0.8026], ["O", "2a", 0.0034, 0.3228, 0.3585], ["O", "2a", 0.0383, 0.8125, 0.316], ["O", "2a", 0.0656, 0.6642, 0.145], ["O", "2a", 0.1552, 0.0468, 0.721], ["O", "2a", 0.1799, 0.9601, 0.0183], ["O", "2a", 0.2383, 0.2032, 0.4355], ["O", "2a", 0.2528, 0.2842, 0.1327], ["O", "2a", 0.2767, 0.5437, 0.4787], ["O", "2a", 0.279, 0.7959, 0.0858], ["O", "2a", 0.297, 0.464, 0.7788], ["O", "2a", 0.3203, 0.708, 0.3762], ["O", "2a", 0.3996, 0.0912, 0.9516], ["O", "2a", 0.4241, 0.9423, 0.7805], ["O", "2a", 0.4612, 0.9326, 0.4478], ["O", "2a", 0.4646, 0.0873, 0.2957]], "relaxed_in": "r²SCAN", "before_relaxation": {"source": "a measured one, of the deuterated compound, from the Crystallography Open Database", "space_group": "P2_1", "cell": {"a": 7.167, "b": 14.712, "c": 7.469, "beta": 92.32}, "sites": [["K", "2a", 0.0747, 0, 0.3574], ["K", "2a", 0.2084, 0.4708, 0.1251], ["K", "2a", 0.3409, 0.2736, 0.7812], ["K", "2a", 0.3662, 0.7637, 0.7306], ["H", "2a", 0.016, 0.8139, 0.458], ["H", "2a", 0.023, 0.6739, 0.919], ["H", "2a", 0.07, 0.0869, 0.754], ["H", "2a", 0.237, 0.861, 0.054], ["H", "2a", 0.296, 0.5949, 0.442], ["H", "2a", 0.309, 0.1709, 0.4], ["H", "2a", 0.408, 0.0859, 0.05], ["H", "2a", 0.45, 0.9389, 0.544], ["P", "2a", 0.1323, 0.2514, 0.2723], ["P", "2a", 0.1762, 0.7424, 0.2376], ["P", "2a", 0.287, 0.0057, 0.8698], ["P", "2a", 0.4072, 0.5087, 0.6407], ["O", "2a", 0.001, 0.673, 0.8025], ["O", "2a", 0.0135, 0.3222, 0.3596], ["O", "2a", 0.0401, 0.8124, 0.3168], ["O", "2a", 0.0669, 0.666, 0.1455], ["O", "2a", 0.1532, 0.0481, 0.7194], ["O", "2a", 0.1774, 0.9617, 0.0137], ["O", "2a", 0.2448, 0.2033, 0.4337], ["O", "2a", 0.257, 0.2854, 0.1337], ["O", "2a", 0.2748, 0.5439, 0.4814], ["O", "2a", 0.2788, 0.7966, 0.0884], ["O", "2a", 0.2936, 0.4655, 0.7793], ["O", "2a", 0.3186, 0.7085, 0.3751], ["O", "2a", 0.3975, 0.0904, 0.9466], ["O", "2a", 0.4172, 0.9435, 0.7769], ["O", "2a", 0.4684, 0.9335, 0.4434], ["O", "2a", 0.4698, 0.0867, 0.2945]]}}, "notes_on_the_results": {"notes": ["DFT reaches this structure both by itself and after a learned potential has taken the relaxation's first steps. No distortion of lower symmetry was looked for, except any that an order of spins or orbitals brings, so the crystal may be unstable against one.", "Another structure of this formula, a measured one (COD 1008175) in space group Fdd2, lies 3 meV per atom below the crystal, which counts as a tie, and has nearly the same volume.", "The relaxed crystal is itself among the listed phases, one from the Materials Project, and the Materials Project or the COD lists a sample in its space group.", "No moments survive from a start with parallel spins.", "The band gap is direct, at Γ."]}, "run_times": {"relaxation_and_ground_state": ["The learned potential PET-MAD, first guess at the structure, which DFT may not use (64 atoms): 20 s on 4 vCPUs (Intel Xeon).", "r²SCAN single point, 3 runs (64 atoms): from 36 s (12 k-points, spin-polarised) to 53 s (48 k-points) on 16 vCPUs (Intel Xeon), summing to 2.3 min.", "r²SCAN relaxation, 2 runs (64 atoms): 33 s (8 k-points, 9 steps) and 76 s (18 k-points, 7 steps) on 16 vCPUs (Intel Xeon).", "r²SCAN single point with band energies, 2 runs (64 atoms, 18 k-points): 27 s (bands at 28 k-points) and 37 s (bands at 5 k-points) on 16 vCPUs.", "Together these used 85 vCPU-minutes."]}}